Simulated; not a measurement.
{"formula": "LaC2", "space_group": "I4/mmm", "property": "relaxed structure and ground state", "method": {"name": "BLYP", "program": "dft", "in_general": "The crystal is relaxed with density functional theory in a plane-wave PAW code, using BLYP, a GGA functional, with spin. DFT starts from a learned potential's guess (PET-MAD or PET-OMat) where that lies near the starting structure, and from the starting structure too where the guess goes far. A few collinear magnetic orders are tried wherever a moment survives, and the relaxation keeps the starting symmetry unless such an order lowers it. All this is at 0 K, for perfectly ordered crystals, without zero-point energy, spin–orbit coupling, a Hubbard U or long-range dispersion forces."}, "structure": {"cell": {"a": 4.034, "c": 6.627}, "sites": [["La", "2a", 0, 0, 0], ["C", "4e", 0, 0, 0.4027]], "relaxed_in": "BLYP", "starting_structure": "a measured one from the Crystallography Open Database", "before_relaxation": {"space_group": "I4/mmm", "cell": {"a": 3.934, "c": 6.572}, "sites": [["La", "2a", 0, 0, 0], ["C", "4e", 0, 0, 0.403]]}}, "values": {"volume_Å3_per_atom": 17.97, "density_g_per_cm3": 5.02, "formation_energy_eV_per_atom": -0.299, "band_gap_eV": 0.0, "magnetic_order": "none"}, "measured": ["Measured at an unlisted temperature: a = 3.934 Å and c = 6.572 Å (Atoji et al., Journal of the American Chemical Society 80, 1804, 1958; COD 4124622). The relaxed volume is 6.0% larger. In the measured cell, the relaxed fractional coordinates put every atom within 0.01 Å of its measured place."], "notes_on_the_results": {"notes": ["Relaxed LaC₂: space group I4/mmm, 3 atoms in the primitive cell, 17.97 Å³ per atom, 5.02 g/cm³", "Neighbours: La has 10 C (2 at 2.67 and 8 at 2.92 Å) and 4 La at 4.03 Å. C has 1 C at 1.29 Å and 5 La (1 at 2.67 and 4 at 2.92 Å).", "Formation energy: −0.299 eV per atom, from double hcp La (space group P6_3/mmc) and graphite (space group P6_3/mmc).", "Magnetism: no moments. No lower state came from starting with parallel spins.", "Band gap (BLYP): none, so it is a metal. The density of states at the Fermi level, averaged over about 0.1 eV, is 0.38 per eV per atom."]}, "run_times": {"this_calculation": ["BLYP single point, 4 runs (3 atoms): from 2 s (200 k-points, spin-polarised) to 5 s (576 k-points, spin-polarised, light settings) on 4 vCPUs, summing to 14 s.", "BLYP relaxation, 2 runs (3 atoms): 4 s (800 k-points, 6 steps) and 9 s (3,888 k-points, 5 steps) on 4 vCPUs (AMD EPYC).", "BLYP single point with band energies (3 atoms, 800 k-points, bands at 349 k-points): 4 s on 4 vCPUs (AMD EPYC).", "Together these used 2.1 vCPU-minutes."]}}